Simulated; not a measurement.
{"material": "amorphous SiO₂/largely crystalline HfO₂ with an oxide layer of 75% Zr and 25% Nd", "family": "dipole layers between amorphous silica and largely crystalline hafnia", "design": {"dopant": "Zr", "codopant": "Nd", "share": 25}, "added_cations_1e14_per_cm2": {"Nd": 1.81, "Zr": 5.44}, "method": "Learned potentials made this structure. NEP89 quenched the two films, and PET-MAD relaxed them, and then, with every mass set to 25 u, melted the middle of the stack at 5000 K, held it at 3200 K for 4.5 ps, cooled it to 1400 K in 9 ps and then to 100 K, and relaxed it. r²SCAN in our DFT code at 500 eV (PAW, Γ point, dipole correction) then relaxed it for up to 12 steps, towards 0.12 eV/Å. Atoms tagged 0 stayed where the potentials put them, and those tagged 2 moved as one body. The undoped stacks' and crystalline oxides' values were calculated beforehand in our DFT code, with the same PAW files. A threshold shift is the vacuum step of a blank, which is the same stack with a layer of HfO₂, less this stack's. The learned potential is poor for open 4f shells, so it melted La in place of Nd, and only the DFT relaxation tells the two apart. There Nd is trivalent, with its 4f electrons held in the core, so their levels are left out of the gap.", "check_against_measurements": "This method missed its check: for six elements, differences between mean shifts were 0.32 V off, where 0.25 was allowed and predicting no change gives 0.44. That supports a large change's direction, and not its size. The other quantities are unchecked. No measured shift was compared for Nd. No measured shift was compared for Zr.", "limits": "There is no silicon channel, gate metal or fixed charge, and the layer was put at the interface by hand. The potentials have no explicit long-range electrostatics. PET-MAD's energies favour large dipoles more than r²SCAN's do, so it probably exaggerates differences between layers. The slab's free faces can set its gap. The melt's height is fixed by an assumed volume for each oxide, which the added thickness mostly repeats.", "note": "This is one small glass. Its step scatters from glass to glass by 0.6 to 1.2 V, depending on the layer, so only the mean of many is a prediction. A state's shares are as our DFT code divides it among the atoms, and another division would give other shares.", "caution": "Some of these results are doubtful; see the notes after them.", "zero_of_the_shifts": "The blank only adds HfO₂ to HfO₂, which should shift nothing, yet its vacuum step lies 0.26 ± 0.05 V from that of the stack with no layer, for an unknown cause. So the zero of these shifts is unsure by about that much, and those from the blank were mostly more negative than the measured ones. This layer's mean shift is negative from the blank and positive from the stack with no layer, so the calculation doesn't show which way it moves a threshold.", "threshold_shift_of_all_cells_V": {"mean": -0.208, "standard_error": 0.073, "cells": 128, "mean_from_the_stack_with_no_layer": 0.056}, "r2SCAN": {"vacuum_step_hafnia_less_silica_eV": -1.026, "slab_gap_eV": 4.407, "highest_filled_state_shares": {"O": 0.94, "Si": 0.0, "Hf": 0.03, "Zr": 0.02, "Nd": 0.01}, "lowest_empty_state_shares": {"O": 0.38, "Si": 0.0, "Hf": 0.32, "Zr": 0.29, "Nd": 0.01}, "threshold_shift_V": -0.391, "largest_force_left_eV_per_angstrom": 0.104, "dopants": {"Nd": {"effective_coordination_number": 6.08, "oxygen_bond_angstrom": 2.407, "share_of_its_oxygens_on_Si": 0.43, "share_of_its_oxygens_on_Hf": 0.64}, "Zr": {"effective_coordination_number": 5.35, "oxygen_bond_angstrom": 2.072, "share_of_its_oxygens_on_Si": 0.38, "share_of_its_oxygens_on_Hf": 0.54}}, "Si_O_Si_bridges": 42, "oxygens_on_one_Si": 12, "O_O_bonds": 0}, "structure_from_the_learned_potentials": {"cell_angstrom": [10.5, 10.5, 29.0], "elements": "O O O O O O Si O O O O O Si Si O O Si O O Si O O Si Si O O O Si O Si Si O O O O O Si O O O Si O O Si Si Si O Si Si Si Si Si O O Si Si O O O O O Si O O Si O O O O O O O Hf O Hf Hf O Hf Hf Hf O Hf O O O O O O O Hf Hf O Hf Hf O O O O Hf O O O Hf O O O O Hf O O O O O Hf O O O Hf Hf Hf O Hf O O O Hf Hf O O O O O O O O O O Hf Hf O O O Hf O O O Zr Nd Zr Zr Nd O O Zr O O O O O O O Zr O Zr O O O", "tags": "11011101000011110100001111110101011001101010001011111001111110011000000121112121222212212121211121221121211211122111211112222122112212222121112211111111111111111111111", "positions_angstrom": [[8.335, 5.102, 10.145], [9.895, 9.844, 13.601], [5.738, 10.232, 6.256], [4.908, 3.419, 15.234], [0.753, 7.368, 12.111], [4.675, 2.047, 10.036], [6.43, 6.566, 7.484], [2.45, 5.747, 13.116], [1.25, 0.537, 7.369], [0.655, 1.933, 5.249], [3.642, 8.702, 6.694], [6.142, 5.999, 9.006], [5.474, 4.928, 15.085], [4.688, 6.142, 9.752], [10.053, 1.325, 9.042], [3.578, 10.396, 10.838], [0.728, 7.141, 7.885], [2.183, 1.743, 9.481], [9.621, 7.134, 5.338], [8.644, 1.46, 8.223], [10.139, 5.967, 7.643], [3.02, 0.403, 5.576], [3.88, 5.384, 12.527], [9.378, 2.455, 13.03], [4.068, 0.978, 13.377], [8.704, 3.067, 11.71], [9.156, 7.565, 10.501], [1.265, 6.775, 13.509], [0.461, 9.756, 5.143], [3.498, 10.247, 12.488], [0.999, 1.764, 8.406], [1.615, 7.878, 14.636], [2.16, 6.698, 7.233], [1.0, 7.516, 9.458], [6.307, 3.764, 10.961], [4.944, 6.432, 6.77], [1.363, 0.512, 5.753], [7.851, 2.565, 9.172], [8.241, 1.436, 13.7], [7.773, 0.113, 7.997], [3.605, 0.936, 9.594], [8.379, 9.39, 5.827], [5.115, 5.857, 16.351], [7.14, 9.61, 6.884], [4.124, 10.233, 6.634], [3.674, 7.267, 7.405], [3.96, 3.851, 12.018], [10.28, 2.947, 6.234], [0.168, 8.04, 10.756], [8.414, 10.33, 14.042], [0.413, 10.427, 12.464], [7.837, 3.586, 10.445], [6.818, 7.132, 11.486], [0.056, 8.493, 7.29], [9.87, 8.713, 5.837], [4.757, 3.519, 10.62], [0.102, 1.528, 12.477], [0.181, 9.65, 11.042], [4.918, 5.736, 13.74], [4.144, 4.606, 9.557], [9.279, 5.171, 16.469], [9.252, 5.818, 6.286], [8.962, 2.128, 6.772], [4.237, 8.87, 12.922], [8.23, 6.404, 11.143], [9.746, 4.379, 5.642], [3.961, 7.389, 9.0], [6.796, 8.162, 7.547], [7.65, 5.815, 6.692], [4.055, 0.388, 8.127], [0.745, 3.134, 7.549], [1.928, 10.165, 12.881], [5.343, 6.564, 22.326], [5.612, 8.83, 15.476], [5.321, 0.398, 18.408], [8.685, 5.538, 18.367], [5.342, 2.68, 23.8], [7.029, 8.218, 19.761], [3.593, 3.976, 23.43], [1.994, 0.172, 18.007], [1.843, 2.681, 23.802], [7.094, 9.227, 23.427], [0.093, 0.197, 22.041], [7.093, 2.726, 21.845], [1.722, 9.35, 19.678], [5.346, 7.932, 23.798], [5.343, 10.373, 23.852], [3.546, 1.548, 18.302], [3.591, 2.726, 21.845], [1.938, 5.475, 18.578], [3.593, 9.227, 23.427], [8.897, 1.572, 20.174], [7.091, 3.976, 23.43], [0.233, 2.745, 19.639], [5.344, 9.373, 20.002], [1.819, 4.086, 20.07], [3.593, 0.198, 22.038], [9.099, 7.685, 15.455], [8.841, 6.563, 22.328], [0.096, 7.977, 21.841], [1.592, 8.766, 17.147], [8.975, 4.035, 19.657], [0.093, 9.224, 23.429], [1.842, 1.559, 20.174], [3.594, 5.449, 22.04], [0.249, 5.846, 14.386], [5.418, 1.581, 20.115], [1.843, 6.562, 22.325], [3.851, 9.517, 18.051], [7.131, 6.971, 18.0], [5.383, 4.078, 19.966], [8.844, 7.932, 23.798], [8.843, 10.373, 23.857], [7.128, 2.981, 19.726], [3.596, 6.885, 18.299], [3.615, 4.333, 18.228], [0.094, 2.724, 21.848], [0.345, 7.502, 16.391], [0.017, 8.13, 19.705], [3.568, 2.94, 19.763], [0.074, 6.556, 18.333], [5.344, 1.313, 22.327], [3.594, 7.976, 21.843], [1.843, 5.122, 23.853], [5.343, 5.122, 23.854], [5.276, 5.513, 18.448], [1.843, 1.313, 22.329], [8.844, 2.682, 23.802], [8.745, 6.808, 20.126], [6.997, 9.564, 18.073], [8.839, 5.122, 23.856], [7.092, 5.449, 22.04], [1.828, 6.853, 20.188], [7.097, 7.977, 21.842], [1.843, 7.931, 23.796], [7.096, 0.201, 22.039], [1.844, 10.372, 23.855], [3.545, 8.303, 19.746], [0.092, 3.976, 23.431], [7.26, 1.601, 18.19], [5.435, 6.801, 20.117], [8.792, 9.39, 20.128], [8.845, 1.314, 22.33], [0.091, 5.449, 22.042], [1.722, 5.872, 16.504], [0.665, 3.821, 17.846], [7.333, 8.429, 16.266], [7.091, 2.333, 15.886], [0.705, 4.188, 15.789], [8.618, 5.781, 14.51], [3.577, 8.063, 16.039], [5.307, 1.073, 16.404], [8.14, 10.323, 15.658], [3.643, 1.708, 15.206], [9.677, 8.879, 17.853], [8.784, 5.894, 12.563], [7.301, 9.521, 13.224], [2.491, 0.389, 16.076], [7.042, 4.495, 14.88], [9.689, 3.454, 14.278], [2.11, 3.048, 15.188], [6.056, 8.002, 13.116], [0.112, 1.134, 18.171], [8.832, 0.161, 18.57], [4.372, 6.39, 11.339], [6.999, 7.018, 14.58], [6.99, 4.317, 18.043]]}, "structure_after_r2SCAN": {"cell_angstrom": [10.5, 10.5, 29.0], "elements": "O O O O O O Si O O O O O Si Si O O Si O O Si O O Si Si O O O Si O Si Si O O O O O Si O O O Si O O Si Si Si O Si Si Si Si Si O O Si Si O O O O O Si O O Si O O O O O O O Hf O Hf Hf O Hf Hf Hf O Hf O O O O O O O Hf Hf O Hf Hf O O O O Hf O O O Hf O O O O Hf O O O O O Hf O O O Hf Hf Hf O Hf O O O Hf Hf O O O O O O O O O O Hf Hf O O O Hf O O O Zr Nd Zr Zr Nd O O Zr O O O O O O O Zr O Zr O O O", "tags": "11011101000011110100001111110101011001101010001011111001111110011000000121112121222212212121211121221121211211122111211112222122112212222121112211111111111111111111111", "positions_angstrom": [[8.382, 5.002, 10.04], [10.024, 9.718, 13.552], [5.738, 10.232, 6.256], [5.03, 3.117, 15.167], [0.792, 7.317, 12.057], [4.728, 1.989, 9.962], [6.43, 6.566, 7.484], [2.449, 5.556, 12.928], [1.25, 0.537, 7.369], [0.655, 1.933, 5.249], [3.642, 8.702, 6.694], [6.142, 5.999, 9.006], [5.589, 4.618, 14.93], [4.678, 6.1, 9.711], [10.05, 1.34, 9.043], [3.587, 10.319, 10.748], [0.728, 7.141, 7.885], [2.19, 1.744, 9.477], [9.621, 7.134, 5.338], [8.644, 1.46, 8.223], [10.139, 5.967, 7.643], [3.02, 0.403, 5.576], [3.908, 5.213, 12.435], [9.41, 2.292, 12.909], [4.218, 0.784, 13.254], [8.649, 2.914, 11.647], [9.193, 7.479, 10.443], [1.337, 6.622, 13.384], [0.461, 9.756, 5.143], [3.57, 10.09, 12.378], [0.999, 1.764, 8.406], [1.788, 7.657, 14.534], [2.16, 6.698, 7.233], [1.051, 7.478, 9.436], [6.307, 3.766, 10.902], [4.944, 6.432, 6.77], [1.363, 0.512, 5.753], [7.794, 2.523, 9.126], [8.338, 1.255, 13.673], [7.773, 0.113, 7.997], [3.603, 0.917, 9.574], [8.379, 9.39, 5.827], [5.282, 5.554, 16.204], [7.14, 9.61, 6.884], [4.124, 10.233, 6.634], [3.674, 7.267, 7.405], [3.954, 3.698, 11.902], [10.28, 2.947, 6.234], [0.193, 7.978, 10.712], [8.53, 10.136, 13.991], [0.497, 10.321, 12.39], [7.826, 3.526, 10.395], [6.908, 6.948, 11.497], [0.056, 8.493, 7.29], [9.87, 8.713, 5.837], [4.778, 3.465, 10.514], [0.143, 1.407, 12.34], [0.214, 9.584, 10.965], [4.906, 5.483, 13.688], [4.15, 4.562, 9.464], [9.435, 4.918, 16.27], [9.252, 5.818, 6.286], [8.962, 2.128, 6.772], [4.291, 8.691, 12.735], [8.314, 6.277, 11.076], [9.746, 4.379, 5.642], [3.961, 7.389, 9.0], [6.796, 8.162, 7.547], [7.65, 5.815, 6.692], [4.055, 0.388, 8.127], [0.745, 3.134, 7.549], [2.008, 10.064, 12.808], [5.525, 6.135, 22.09], [5.687, 8.458, 15.266], [5.483, 0.006, 18.174], [8.858, 5.166, 18.172], [5.524, 2.251, 23.564], [7.205, 7.836, 19.548], [3.774, 3.547, 23.194], [2.153, -0.207, 17.827], [2.025, 2.252, 23.566], [7.276, 8.798, 23.191], [0.275, -0.232, 21.805], [7.275, 2.297, 21.609], [1.905, 8.968, 19.521], [5.527, 7.503, 23.561], [5.524, 9.943, 23.616], [3.715, 1.173, 18.072], [3.773, 2.296, 21.609], [2.103, 5.092, 18.371], [3.775, 8.797, 23.191], [9.061, 1.162, 19.937], [7.272, 3.547, 23.194], [0.393, 2.348, 19.405], [5.507, 8.969, 19.794], [1.978, 3.676, 19.837], [3.775, -0.231, 21.802], [9.203, 7.429, 15.258], [9.023, 6.133, 22.092], [0.278, 7.548, 21.605], [1.76, 8.36, 17.047], [9.144, 3.633, 19.433], [0.275, 8.795, 23.192], [2.013, 1.15, 19.923], [3.776, 5.02, 21.804], [0.354, 5.679, 14.277], [5.596, 1.171, 19.881], [2.024, 6.133, 22.089], [4.019, 9.125, 17.827], [7.319, 6.606, 17.782], [5.567, 3.669, 19.749], [9.025, 7.502, 23.562], [9.024, 9.944, 23.62], [7.31, 2.574, 19.501], [3.771, 6.493, 18.112], [3.786, 3.953, 18.028], [0.276, 2.295, 21.612], [0.456, 7.187, 16.215], [0.202, 7.764, 19.487], [3.742, 2.542, 19.538], [0.242, 6.181, 18.141], [5.526, 0.884, 22.091], [3.776, 7.546, 21.607], [2.025, 4.693, 23.617], [5.524, 4.693, 23.618], [5.452, 5.117, 18.261], [2.025, 0.883, 22.093], [9.026, 2.252, 23.566], [8.917, 6.41, 19.906], [7.146, 9.182, 17.879], [9.021, 4.693, 23.62], [7.273, 5.019, 21.804], [2.008, 6.45, 19.968], [7.278, 7.548, 21.606], [2.024, 7.502, 23.56], [7.277, -0.229, 21.803], [2.026, 9.943, 23.619], [3.711, 7.921, 19.539], [0.274, 3.547, 23.195], [7.436, 1.234, 17.948], [5.632, 6.39, 19.901], [8.974, 9.0, 19.884], [9.027, 0.885, 22.094], [0.272, 5.02, 21.806], [1.916, 5.554, 16.308], [0.785, 3.468, 17.616], [7.439, 8.074, 16.075], [7.157, 2.061, 15.756], [0.85, 3.92, 15.582], [8.724, 5.495, 14.333], [3.689, 7.586, 15.953], [5.446, 0.713, 16.202], [8.249, 10.064, 15.596], [3.75, 1.397, 15.099], [9.844, 8.498, 17.627], [8.984, 5.691, 12.41], [7.426, 9.321, 13.169], [2.578, 0.057, 15.902], [7.14, 4.178, 14.649], [9.793, 3.303, 14.112], [2.228, 2.748, 15.004], [6.105, 7.858, 13.081], [0.274, 0.748, 17.95], [8.992, -0.22, 18.307], [4.428, 6.269, 11.309], [7.102, 6.696, 14.407], [7.162, 3.921, 17.803]]}, "notes_on_the_results": {"known_limit": "Where our DFT code holds a lanthanide's 4f shell in the core, it uses pslibrary's PAW files with an added f projector. That projector was set by agreement with VASP, so a repeat in VASP isn't wholly independent. "}, "run_times": ["melt and quench of 2 cells with the learned potential PET-MAD, 64 runs (167 atoms): 2,151 to 5,577 s each on 4 vCPUs (AMD EPYC, Intel Xeon).", "r²SCAN relaxation in our DFT code, 128 runs (167 atoms): 138 to 775 s each on 16 vCPUs (AMD EPYC, Intel Xeon).", "HSE06 single point in our DFT code, 4 runs (167 atoms): 468 to 963 s each on 16 vCPUs (AMD EPYC, Intel Xeon)."]}